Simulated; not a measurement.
{"formula": "Ra2CuCl6", "space_group": "P2_1/c", "property": "relaxed structure and formation energy", "method": {"name": "r²SCAN+rVV10", "program": "dft", "known_error": "On compounds with a large volume per atom in our tests, it missed measured formation enthalpies by 0.06 eV per atom and volumes by 1.7% on average."}, "notes": ["DFT took every step of the relaxation. No distortion of lower symmetry was looked for, except any that an order of spins or orbitals brings, so the crystal may be unstable against one.", "The values with spin–orbit coupling rest on a further run, with no atom moved and the spins started along c. All the others leave it out.", "The hull is built from a list of measured and predicted phases of these elements, in the same method. Most of those were relaxed by a learned potential and then loosely by DFT, which in a few left the potential's cell as it was.", "In our tests the cohesive energies of 22 transition metals missed by 0.4 eV per atom on average, and a compound carries its elements' errors in proportion.", "A label such as Cl1 counts that element's sites, in the structure's order.", "The formation energy is relative to bcc Ra, fcc Cu and Cl₂ molecules.", "Our list of phases has no other structure of this formula, so none was compared.", "Nearly all the compounds of Ra from which the hull is built are copies of like elements' compounds, so a missing competing phase is likelier than usual.", "Radium has no stable isotope, so this crystal is radioactive.", "Without a U, the gap in r²SCAN+rVV10 of a compound with moments on an open d shell can be several times too narrow.", "r²SCAN+rVV10 can choose the wrong magnetic order, or give one to a crystal that really has none."], "caution": "Some of these results are doubtful; see the notes after them.", "structure": {"cell": {"a": 6.469, "b": 8.33, "c": 11.493, "beta": 122.83}, "sites": [["Ra", "4e", 0.2891, 0.1088, 0.7353], ["Cu", "2a", 0, 0, 0], ["Cl", "4e", 0.1626, 0.01, 0.2335], ["Cl", "4e", 0.2265, 0.6901, 0.046], ["Cl", "4e", 0.3358, 0.1456, 0.0331]], "relaxed_in": "r²SCAN+rVV10", "before_relaxation": {"source": "a guess, made by putting other elements into another crystal's structure, with its cell estimated from like compounds, by learned potentials and a fit to DFT's volumes", "space_group": "P2_1/c", "cell": {"a": 6.481, "b": 8.471, "c": 11.364, "beta": 123.21}, "sites": [["Ra", "4e", 0.2819, 0.1061, 0.7374], ["Cu", "2a", 0, 0, 0], ["Cl", "4e", 0.1658, 0.0155, 0.2407], ["Cl", "4e", 0.2213, 0.694, 0.0524], ["Cl", "4e", 0.3511, 0.1552, 0.0391]]}}, "values": {"formation_energy_eV_per_atom": -2.235, "energy_above_hull_meV_per_atom": 13, "cohesive_energy_eV_per_atom": 3.94, "band_gap_eV": 1.2, "gap_is_direct": true, "least_direct_gap_eV": 1.2, "density_g_per_cm3": 4.65, "volume_Å3_per_atom": 28.91, "magnetic_order": "ferromagnetic", "kind_of_order_is_decided_in_this_method": false, "net_moment_μB_per_formula_unit": 1.0, "formation_energy_with_spin_orbit_eV_per_atom": -2.233, "band_gap_with_spin_orbit_eV": 1.2, "dimensions_of_bonding": 3, "is_polar": false, "nearest_neighbours_Å": {"Cu–Cl": 2.29, "Ra–Cl": 3.18}, "neighbours": {"Ra": "9 Cl at 3.18 to 3.51 Å", "Cu": "6 Cl (2 at 2.29, 2 at 2.33 and 2 at 2.87 Å) [CuCl₆ octahedron, uneven bonds, angles 84 to 96°]", "Cl1": "1 Cu at 2.29 Å and 3 Ra (2 at 3.28 and 1 at 3.51 Å)", "Cl2": "1 Cu at 2.87 Å and 3 Ra (1 at 3.18, 1 at 3.22 and 1 at 3.23 Å)", "Cl3": "1 Cu at 2.33 Å and 3 Ra (2 at 3.23 and 1 at 3.28 Å)"}, "shortest_distances_of_other_pairs_Å": {"Ra–Cu": 3.99}, "lowest_mixture_of_other_formulas": [{"formula": "RaCl2", "space_group": "Pnma", "share_of_atoms": 0.667, "formation_energy_eV_per_atom": -2.971, "structure_is_by_analogy": true}, {"formula": "CuCl2", "space_group": "C2/m", "share_of_atoms": 0.333, "formation_energy_eV_per_atom": -0.804, "structure_is_from": "the Materials Project"}], "energy_above_that_mixture_meV_per_atom": 13, "lower_form_from_a_second_start": {"space_group": "P4_2/mnm", "cell": {"a": 6.924, "c": 9.505}, "sites": [["Ra", "4d", 0, 0.5, 0.25], ["Cu", "2a", 0, 0, 0], ["Cl", "4e", 0, 0, 0.2407], ["Cl", "4f", 0.2404, 0.2404, 0], ["Cl", "4g", 0.2615, 0.7385, 0]]}}, "notes_on_the_results": {"notes": ["The lowest orders that were compared lie within 1 meV per magnetic atom of each other, so in this method the crystal would order only below about 10 K, if at all, unless other pairs of spins couple more strongly.", "Through its 9 Cl, Ra shares faces with 2 Ra and 2 Cu, edges with 2 Ra and 1 Cu, and corners with 8 Ra and 1 Cu. Through its 6 Cl, Cu shares faces with 4 Ra, edges with 2 Ra, and corners with 2 Ra.", "Started from a learned potential's guess instead, DFT relaxes the crystal into another form, with space group P4_2/mnm and 25.32 Å³ per atom, which is 6 meV per atom lower, and which the energy above the hull doesn't count. That form is ferromagnetic, with moments of up to 0.58 μB within atomic spheres.", "Neighbours in that form: Ra has 12 Cl (8 at 3.41 and 4 at 3.46 Å) [RaCl₁₂ cuboctahedron]. Cu has 6 Cl (2 at 2.29, 2 at 2.35 and 2 at 2.56 Å) [CuCl₆ octahedron, uneven bonds]. Cl1 has 1 Cu at 2.29 Å and 4 Ra at 3.46 Å. Cl2 has 1 Cu at 2.35 Å and 4 Ra at 3.41 Å. Cl3 has 1 Cu at 2.56 Å and 4 Ra at 3.41 Å.", "The other values and the later notes are of the crystal, and not of that form.", "The relaxed crystal is itself among the listed phases, one built by analogy with a form of Ba₂CuCl₆.", "The magnetic order is undecided, since the lowest states are too close to rank with confidence.", "The band gap is direct, at Γ. Both edges of the gap belong to the minority spin."]}, "run_times": {"relaxation_and_ground_state": ["The learned potential PET-MAD, first guess at the structure, which DFT may not use (18 atoms): 17 s on 4 vCPUs (AMD EPYC).", "r²SCAN+rVV10 single point, 21 runs (spin-polarised): from 19 s (18 atoms, 18 k-points, light settings) to 2.0 min (36 atoms, 48 k-points) on 16 vCPUs (Intel Xeon), summing to 19 min.", "r²SCAN+rVV10 single point, 4 runs (18 atoms, light settings): from 38 s (36 k-points) to 50 s (12 k-points, spin-polarised) on 4 vCPUs (Intel Xeon), summing to 2.9 min.", "r²SCAN+rVV10 relaxation, 9 runs (spin-polarised): from 70 s (18 atoms, 24 k-points, 3 steps) to 35 min (36 atoms, 24 k-points, 23 steps) on 16 vCPUs (Intel Xeon), summing to 84 min.", "r²SCAN+rVV10 single point with band energies, 3 runs (18 atoms, spin-polarised): from 45 s (12 k-points, bands at 13 k-points) to 2.1 min (96 k-points, bands at 56 k-points) on 16 vCPUs (Intel Xeon), summing to 4.0 min.", "r²SCAN+rVV10+SOC single point with band energies (18 atoms, 12 k-points, bands at 13 k-points): 4.8 min on 16 vCPUs (Intel Xeon).", "Together these used 30 vCPU-hours."]}}